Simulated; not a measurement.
{"formula": "NaRuO2", "space_group": "C2/m", "property": "electric field gradients and quadrupole couplings", "method": {"name": "r²SCAN", "program": "dft", "known_error": "In our tests on 74 crystals, none a known magnet or with a U, 83 quadrupole couplings lay typically 10% from the measured ones, but small ones can be far off, and in four salts with nearly degenerate d orbitals Fe's Mössbauer splittings were mostly 1.6 to 3 times too large."}, "notes": ["The gradients are for atoms at rest. Vzz is the tensor's principal value of largest size. A coupling is the size of eQVzz/h, for the isotope's tabulated quadrupole moment Q (Stone, IAEA, INDC(NDS)-0833, 2021).", "The gradients are those of the magnetic state, whose order, uneven filling of the orbitals or slight distortion can give a site a gradient or an asymmetry that the structure's symmetry forbids. Where it makes a site's atoms differ, the largest is given. An NQR line leaves out the hyperfine field of that order, which would split it.", "The remaining notes are on the crystal's structure and ground state.", "Without a U, r²SCAN can turn an insulating oxide or halide with moments into a metal.", "r²SCAN can give a metal moments that are too large, or that the real one lacks, and can choose the wrong order."], "caution": "Some of these results are doubtful; see the notes after them.", "structure": {"cell": {"a": 5.548, "b": 2.983, "c": 5.48, "beta": 108.26}, "sites": [["Na", "2a", 0, 0, 0], ["Ru", "2d", 0, 0.5, 0.5], ["O", "4i", 0.2377, 0, 0.7048]], "relaxed_in": "r²SCAN", "starting_structure": "a measured one from the Crystallography Open Database"}, "values": {"sites": {"Na": {"Vzz_1e21_V_per_m2": -0.76, "asymmetry": 0.3, "Vzz_axis": "at 42° to its shortest bond (to O)", "isotope": "23Na", "quadrupole_coupling_size_MHz": 1.92, "highest_NQR_line_MHz": 0.973}, "Ru": {"Vzz_1e21_V_per_m2": 8.73, "asymmetry": 0.56, "isotope": "101Ru", "quadrupole_coupling_size_MHz": 97.1, "highest_NQR_line_MHz": 27.6}, "O": {"Vzz_1e21_V_per_m2": -2.87, "asymmetry": 0.46, "isotope": "17O", "quadrupole_coupling_size_MHz": 1.78, "highest_NQR_line_MHz": 0.513}}}, "ground_state": {"method": "r²SCAN", "program": "dft", "energy_above_hull_meV_per_atom": 62, "magnetic_order": "ferromagnetic", "kind_of_order_is_decided_in_this_method": false}, "notes_on_the_results": {"notes": ["At Ru and O, a coarser mesh of k-points may change the gradient by up to a quarter, or by 0.04 × 10²¹ V/m² where it is small.", "The remaining notes are on the crystal's structure and ground state.", "The crystal's relaxation began in space group R-3m with 4 atoms in the primitive cell, and didn't keep that symmetry.", "The magnetic order is undecided, since an order that lay near or below parallel spins in rougher runs has no final run on this structure.", "The ground state leaves out spin–orbit coupling, which is strong on Ru, and can change or remove the moments, and with them the order and any gap."]}, "run_times": {"this_property": ["r²SCAN single point with electric field gradients, 2 runs (16 atoms, spin-polarised): 43 s (540 k-points) and 75 s (1,152 k-points) on 16 vCPUs (AMD EPYC)."]}}